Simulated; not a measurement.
{"formula": "TiNbAl2", "space_group": "P4/mmm", "property": "plasma frequency and Fermi velocity", "method": {"name": "r²SCAN", "program": "The DFT code and BoltzTraP2 26.3.1", "known_error": "In our tests on 28 metals, its plasma frequencies missed the measured ones by 13% in the median and were mostly too high, most of all in the magnets Fe and FeSn, at 1.7 and 2.6 times the measured."}, "notes": ["BoltzTraP2 interpolated the bands from 693 irreducible k-points. The sums over the Fermi surface are at 300 K, without spin–orbit coupling. The plasma frequency is Drude's, unscreened. All electrons are taken to have one mean free path λ, which isn't calculated. Correlations that make electrons heavier are left out."], "values": {"plasma_frequency_eV": 5.26, "rms_fermi_velocity_1e5_m_per_s": 5.65, "resistivity_times_mean_free_path_1e-16_ohm_m2": 10.5, "lowest_plasma_frequency_eV": 5.1, "highest_plasma_frequency_eV": 5.56, "resistivity_times_mean_free_path_along_best_axis_1e-16_ohm_m2": 9.31, "resistivity_times_mean_free_path_along_worst_axis_1e-16_ohm_m2": 11.2}, "structure": {"cell": {"a": 3.984, "c": 4.102}, "sites": [["Ti", "1a", 0, 0, 0], ["Nb", "1c", 0.5, 0.5, 0], ["Al", "2e", 0, 0.5, 0.5]], "relaxed_in": "r²SCAN", "starting_structure": "a calculated one from the Alexandria database"}, "ground_state": {"method": "r²SCAN", "program": "dft", "energy_above_hull_meV_per_atom": 0, "magnetic_order": "none"}, "notes_on_the_results": {"notes": ["The plasma frequency is 5.10 eV in the ab plane and 5.56 along c, with a root mean square of 5.26. On their own k-mesh, these sums have 0.54 states per eV and atom at the Fermi level.", "The resistivity times λ is 11.2 × 10⁻¹⁶ Ω m² in the ab plane and 9.31 along c, with a harmonic mean of 10.5."]}, "run_times": {"this_property": ["r²SCAN single point with band energies, 5 runs (4 atoms, 686 k-points): from 7 s (bands at 115 k-points) to 13 s (bands at 693 k-points) on 4 vCPUs (AMD EPYC), summing to 54 s.", "BoltzTraP2, band interpolation and Boltzmann transport, 3 runs (4 atoms): from 6 s (4 bands, 115 irreducible k-points) to 9 s (4 bands, 693 irreducible k-points) on 4 vCPUs (Intel Xeon), summing to 23 s.", "Together these used 5.1 vCPU-minutes."]}}